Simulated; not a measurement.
{"formula": "Li2Ti2Pt2GaAl", "space_group": "P-4m2", "property": "electric field gradients and quadrupole couplings", "method": {"name": "r²SCAN", "program": "dft", "known_error": "In our tests on 74 crystals, 83 quadrupole couplings of various elements lay typically 10% from the measured ones, and within 25% four times in five, though small ones can be far off."}, "notes": ["The gradients are for atoms at rest. Vzz is the tensor's principal value of largest size. A coupling is the size of eQVzz/h, for the isotope's tabulated quadrupole moment Q (Stone, IAEA, INDC(NDS)-0833, 2021). A site's number counts its element's sites in the structure's order.", "Spin–orbit coupling is left out, which can move the gradients at and beside Pt. In our tests it moved some heavy elements' by next to nothing, and Bi's in Bi₂Se₃ by over half.", "The remaining notes are on the crystal's structure and ground state.", "In an intermetallic compound, boride, carbide or silicide of a transition metal, the gap in r²SCAN can be too wide as well as too narrow."], "caution": "Some of these results are doubtful; see the notes after them.", "values": {"sites": {"Li": {"Vzz_1e21_V_per_m2": -0.005, "asymmetry": 0.69, "isotope": "7Li", "quadrupole_coupling_size_MHz": 0.0049, "highest_NQR_line_MHz": 0.0027}, "Ti1": {"Vzz_1e21_V_per_m2": -1.14, "asymmetry": 0.0, "isotope": "49Ti", "quadrupole_coupling_size_MHz": 6.84, "highest_NQR_line_MHz": 1.47}, "Ti2": {"Vzz_1e21_V_per_m2": 1.15, "asymmetry": 0.0, "isotope": "49Ti", "quadrupole_coupling_size_MHz": 6.86, "highest_NQR_line_MHz": 1.47}, "Pt": {"Vzz_1e21_V_per_m2": null}, "Ga": {"Vzz_1e21_V_per_m2": 0.32, "asymmetry": 0.0, "isotope": "69Ga", "quadrupole_coupling_size_MHz": 1.32, "highest_NQR_line_MHz": 0.662}, "Al": {"Vzz_1e21_V_per_m2": -0.096, "asymmetry": 0.0, "Vzz_axis": "along c", "isotope": "27Al", "quadrupole_coupling_size_MHz": 0.339, "highest_NQR_line_MHz": 0.102}}}, "structure": {"cell": {"a": 4.314, "c": 6.106}, "sites": [["Li", "2g", 0, 0.5, 0.246], ["Ti", "1a", 0, 0, 0], ["Ti", "1c", 0.5, 0.5, 0.5], ["Pt", "2g", 0, 0.5, 0.7458], ["Ga", "1b", 0.5, 0.5, 0], ["Al", "1d", 0, 0, 0.5]], "relaxed_in": "r²SCAN", "starting_structure": "a calculated one from the Open Quantum Materials Database"}, "ground_state": {"method": "r²SCAN", "program": "dft", "energy_above_hull_meV_per_atom": 0, "magnetic_order": "none"}, "notes_on_the_results": {"notes": ["In 10²¹ V/m², Vzz comes out as −3.81 (asymmetry 0.94) at Pt. That isn't given as a value, since it's what is left of large parts that cancel, on which our codes have disagreed.", "By Löwdin's projections, Al's p orbital along the axis of Vzz holds 0.98 electrons, and the two across it 0.97 each on average. These counts move charge from anions to cations, so they compare only between sites with like neighbours, and to about 0.03 electron. In our tests an imbalance of under 0.2 electron followed the gradient poorly.", "Where the asymmetry is near 1, Vzz's sign and axis say little."]}, "run_times": {"this_property": ["r²SCAN single point with electric field gradients (8 atoms, 360 k-points): 22 s on 4 vCPUs (Intel Xeon).", "r²SCAN single point (8 atoms, 360 k-points): 15 s on 4 vCPUs (Intel Xeon).", "Together these used 2.5 vCPU-minutes."]}}